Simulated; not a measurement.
{"formula": "Sr2Ir3AuSb4", "space_group": "P-4m2", "property": "Mössbauer parameters", "of": {"nucleus": "121Sb"}, "method": {"name": "r²SCAN", "program": "dft", "known_error": "In our tests its isomer shifts missed 16 measured ones by 0.5 mm/s on average, and its quadrupole couplings missed 83 measured ones of various elements, three of them Sb's, by 10% in the median."}, "notes": ["The parameters are for atoms at rest. Velocities are for the γ ray of 37.13 keV. The coupling is eQVzz, for the ground level's tabulated quadrupole moment Q of −543 mb (Stone, IAEA, INDC(NDS)-0833, 2021). A site's number counts its element's sites in the structure's order.", "The isomer shift is against InSb, from the density at the nucleus by a straight line that is fitted to the measured shifts of 16 sites. In our tests that line put InSb itself at +0.47 mm/s, and not at zero. How well it ranks similar crystals hasn't been tested.", "Spin–orbit coupling is left out, which can move the gradients at and beside Ir, Au and Sb. In our tests it moved some heavy elements' by next to nothing, and Bi's in Bi₂Se₃ by over half."], "values": {"sites": {"Sb1": {"isomer_shift_mm_per_s": 1.83, "quadrupole_coupling_mm_per_s": 4.99, "Vzz_1e21_V_per_m2": -11.4, "asymmetry": 0, "Vzz_axis": "along c"}, "Sb2": {"isomer_shift_mm_per_s": 1.79, "quadrupole_coupling_mm_per_s": 5.09, "Vzz_1e21_V_per_m2": -11.6, "asymmetry": 0, "Vzz_axis": "along c"}, "Sb3": {"isomer_shift_mm_per_s": 1.53, "quadrupole_coupling_mm_per_s": -2.68, "Vzz_1e21_V_per_m2": 6.1, "asymmetry": 0.26, "Vzz_axis": "at right angles to c"}}, "mean_isomer_shift_mm_per_s": 1.67}, "structure": {"cell": {"a": 4.691, "c": 10.424}, "sites": [["Sr", "2g", 0, 0.5, 0.25], ["Ir", "1a", 0, 0, 0], ["Ir", "2g", 0, 0.5, 0.6159], ["Au", "1b", 0.5, 0.5, 0], ["Sb", "1c", 0.5, 0.5, 0.5], ["Sb", "1d", 0, 0, 0.5], ["Sb", "2g", 0, 0.5, 0.8661]], "relaxed_in": "r²SCAN", "starting_structure": "a calculated one from the Alexandria database"}, "ground_state": {"method": "r²SCAN", "program": "dft", "energy_above_hull_meV_per_atom": 107, "magnetic_order": "none"}, "notes_on_the_results": {"notes": ["By Löwdin's projections, Sb1's valence shell holds 1.51 s and 3.32 p electrons, of which the p orbital along the axis of Vzz holds 1.23 electrons, and the two across it 1.05 each on average; Sb2's valence shell holds 1.51 s and 3.33 p electrons, of which the p orbital along the axis of Vzz holds 1.23 electrons, and the two across it 1.05 each on average; Sb3's valence shell holds 1.55 s and 3.48 p electrons, of which the p orbital along the axis of Vzz holds 1.19 electrons, and the two across it 1.15 each on average. These counts move charge from anions to cations, so they compare only between sites with like neighbours, and to about 0.03 electron. In our tests an imbalance of under 0.2 electron followed the gradient poorly. In a few test crystals an s electron was worth about −19 mm/s of shift, and a p electron +1."]}, "run_times": {"this_property": ["r²SCAN single point with electric field gradients (10 atoms, 1,690 k-points): 39 s on 16 vCPUs (Intel Xeon).", "r²SCAN single point with electric field gradients (10 atoms, 784 k-points): 80 s on 4 vCPUs (Intel Xeon).", "r²SCAN single point (10 atoms, 384 k-points): 66 s on 4 vCPUs (Intel Xeon).", "Together these used 20 vCPU-minutes."]}}